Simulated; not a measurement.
{"formula": "Eu3Ni6Si2", "space_group": "Im-3m", "property": "Mössbauer parameters", "of": {"nucleus": "151Eu"}, "method": {"name": "r²SCAN", "program": "dft", "known_error": "In our tests its isomer shifts missed 26 measured ones by 1.3 mm/s on average, of a range of 14."}, "notes": ["The parameters are for atoms at rest. Velocities are for the γ ray of 21.54 keV. The coupling is eQVzz, for the ground level's tabulated quadrupole moment Q of +903 mb (Stone, IAEA, INDC(NDS)-0833, 2021).", "The isomer shift is against EuF₃, from the density at the nucleus by a straight line that is fitted to the measured shifts of 26 sites. It spreads the shifts of Eu(II) about half as widely again as they are measured. For Eu(III) it has held only in oxides and a fluoride. Beside Cl and Br, r²SCAN left that ion partly divalent, and its shift 4 mm/s too low. We haven't compared this nucleus's calculated couplings with measured ones.", "Spin–orbit coupling is left out, which can move the gradients at and beside Eu. In our tests it moved some heavy elements' by next to nothing, and Bi's in Bi₂Se₃ by over half.", "The gradients are those of the magnetic state, whose order, uneven filling of the orbitals or slight distortion can give a site a gradient or an asymmetry that the structure's symmetry forbids.", "In a metal, Eu that is really trivalent or of intermediate valence can come out too nearly divalent, with a shift that is several mm/s too low.", "The remaining notes are on the crystal's structure and ground state.", "r²SCAN puts Eu's filled 4f levels too high, which narrows the gap of a compound of divalent Eu or closes it, and its volume can be 5% too small. It also binds trivalent Eu too weakly, by about 0.6 eV for each Eu atom beyond its usual error, in our test against measurement.", "r²SCAN can choose the wrong magnetic order in a metal."], "structure": {"cell": {"a": 8.844}, "sites": [["Eu", "12e", 0.286, 0, 0], ["Ni", "24h", 0, 0.3277, 0.3277], ["Si", "8c", 0.25, 0.25, 0.25]], "relaxed_in": "r²SCAN", "starting_structure": "a calculated one from the Materials Project"}, "values": {"sites": {"Eu": {"isomer_shift_mm_per_s": -2.7, "quadrupole_coupling_mm_per_s": 29.12, "Vzz_1e21_V_per_m2": 23.2, "asymmetry": 0, "Vzz_axis": "along ⟨100⟩"}}}, "ground_state": {"method": "r²SCAN", "program": "dft", "energy_above_hull_meV_per_atom": 57, "magnetic_order": "antiferromagnetic"}, "notes_on_the_results": {"notes": ["No hyperfine field is given, since in our tests at Eu and Gd its contact part was 3 to 8 times the whole measured field."]}, "run_times": {"this_property": ["r²SCAN single point with electric field gradients, 2 runs (44 atoms, spin-polarised): 70 s (5×5×5 k-mesh) and 90 s (128 k-points) on 16 vCPUs (AMD EPYC)."]}}